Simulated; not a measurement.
{"formula": "La8Sb3PTe4", "space_group": "R-3m", "property": "orbital make-up of the electronic states", "method": {"name": "r²SCAN+rVV10, with Löwdin's projections of the states", "program": "our DFT code", "known_error": "In our tests on 61 crystals, our DFT code and VASP agreed within 0.05 eV on a centre and 1 point on a share nine times in ten, but another choice of orbitals often changes a share by 10 to 60% of itself, and typically moves a centre by 0.1 eV, or by 0.3 for an early metal's d and 0.7 for a metal's p."}, "notes": ["Our DFT code projects the states on free atoms' orbitals, made orthogonal by Löwdin's method, and our own script averages over energy, so counts and shares are approximate.", "A shell's centre is the mean energy of the middle 80% of its filled states, over all its element's atoms, and its marks are the means around their 10% and 90% points. Its count includes its share of the bonds, so a formally empty shell has one too.", "Energies are from the Fermi level, and states are counted down to −12 eV, or −17 for La 5d, Sb 5s, Sb 5p, P 3p, Te 5s and Te 5p. A shell may have gaps between its marks, so its centre is a mean and needn't be a level. Weight in a distant band can pull a mark far out, and the centre too.", "Densities of states are of both spins, and are converged to about 5%, except beside narrow peaks and in dips. Those at the Fermi level are averaged over about 0.1 eV, so beside a steep edge they take in its tail.", "The rest of the states lies in shells that aren't named, such as most elements' outer s, or in no orbital, as between the atoms. Most metals' empty p shells aren't projected on, so their neighbours' counts and shares take in part of that weight.", "The d shell of La is wide enough to take in part of the neighbours' states, so its weight in the filled states and at the Fermi level can be too high.", "The f shell of La is empty in the free atom, so its count is mixed in from other states, and its weight in the filled states and at the Fermi level depends much on the projection.", "These states are calculated without spin–orbit coupling, which would split Sb 5p and Te 5p."], "values": {"filled_shells": {"La 5d": {"electrons_per_atom": 2.1, "centre_eV": null, "lower_mark_eV": null, "upper_mark_eV": -0.4}, "La 4f": {"electrons_per_atom": 0.2, "centre_eV": -2.08, "lower_mark_eV": -4.4, "upper_mark_eV": -0.2}, "Sb 5s": {"electrons_per_atom": 1.5, "centre_eV": -9.26, "lower_mark_eV": -9.4, "upper_mark_eV": -9.0}, "Sb 5p": {"electrons_per_atom": 3.7, "centre_eV": -2.4, "lower_mark_eV": -3.4, "upper_mark_eV": -1.9}, "P 3p": {"electrons_per_atom": 3.8, "centre_eV": -2.69, "lower_mark_eV": -3.4, "upper_mark_eV": -2.2}, "Te 5s": {"electrons_per_atom": 1.6, "centre_eV": -11.98, "lower_mark_eV": -12.2, "upper_mark_eV": -11.6}, "Te 5p": {"electrons_per_atom": 4.4, "centre_eV": -3.72, "lower_mark_eV": -4.5, "upper_mark_eV": -2.5}}, "states_at_the_fermi_level_per_eV_per_atom": 0.44, "mean_states_per_eV_per_atom_in_ranges_from_the_fermi_level": {"−1.5 to 0 eV": 0.17, "−0.3 to 0 eV": 0.42, "0 to 0.3 eV": 0.46, "0 to 1.5 eV": 1.22}, "shares_at_the_fermi_level_percent": {"La 5d": 75, "La 4f": 12, "Te 5p": 4, "Sb 5p": 3, "P 3p": 1, "the rest": 5}, "states_at_the_fermi_level_per_eV_per_atom_of_its_element": {"La 5d": 0.67, "La 4f": 0.11, "Sb 5s": 0.002, "Sb 5p": 0.079, "P 3p": 0.046, "Te 5s": 0.003, "Te 5p": 0.068}}, "structure": {"cell": {"a": 9.086, "c": 22.441}, "sites": [["La", "6c", 0, 0, 0.2474], ["La", "18h", 0.1596, 0.8404, 0.5772], ["Sb", "9d", 0.5, 0, 0.5], ["P", "3b", 0, 0, 0.5], ["Te", "3a", 0, 0, 0], ["Te", "9e", 0.5, 0, 0]], "relaxed_in": "r²SCAN+rVV10", "starting_structure": "a calculated one from the Alexandria database"}, "ground_state": {"method": "r²SCAN+rVV10", "program": "our DFT code", "energy_above_hull_meV_per_atom": 16, "magnetic_order": "none"}, "notes_on_the_results": {"notes": ["Part of La 5d lies far down, among the s bands, which pull its lower mark down to −7.8 eV, and can pull its centre too, which comes out at −2.88 eV, so neither is given as a value.", "Within 1.5 eV of the Fermi level the density of states, per eV and atom and averaged over about 0.1 eV, is highest (6.49) at the upper end of that range. Unaveraged, it is under 0.002, as in a gap or a very light band, from about −1.42 to −1.17 eV."]}, "run_times": {"this_property": ["Our DFT code, r²SCAN+rVV10 single point with density of states (16 atoms, 5×5×5 k-mesh, 9×9×9 k-mesh for the density of states): 62 s on 16 vCPUs (AMD EPYC)."]}}